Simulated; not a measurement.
{"formula": "Ni7Pt3", "space_group": "C2/m", "property": "orbital make-up of the electronic states", "method": {"name": "r²SCAN, with Löwdin's projections of the states", "program": "our DFT code", "known_error": "In our tests on 61 crystals, our DFT code and VASP agreed within 0.05 eV on a centre and 1 point on a share nine times in ten, but another choice of orbitals often changes a share by 10 to 60% of itself, and typically moves a centre by 0.1 eV, or by 0.3 for an early metal's d and 0.7 for a metal's p."}, "notes": ["Our DFT code projects the states on free atoms' orbitals, made orthogonal by Löwdin's method, and our own script averages over energy, so counts and shares are approximate.", "A shell's centre is the mean energy of the middle 80% of its filled states, over all its element's atoms, and its marks are the means around their 10% and 90% points. Its count includes its share of the bonds, so a formally empty shell has one too.", "Energies are from the Fermi level, and states are counted down to −12 eV. A shell may have gaps between its marks, so its centre is a mean and needn't be a level. Weight in a distant band can pull a mark far out, and the centre too.", "Densities of states are of both spins, and are converged to about 5%, except beside narrow peaks and in dips. Those at the Fermi level are averaged over about 0.1 eV, so beside a steep edge they take in its tail.", "The rest of the states lies in shells that aren't named, such as most elements' outer s, or in no orbital, as between the atoms. Most metals' empty p shells aren't projected on, so their neighbours' counts and shares take in part of that weight.", "These states are calculated without spin–orbit coupling, which would split Pt 5d.", "The remaining notes are on the crystal's structure and ground state.", "r²SCAN can give a metal moments that are too large, or that the real one lacks, and can choose the wrong order."], "values": {"filled_shells": {"Ni 3d": {"electrons_per_atom": 8.7, "centre_eV": -2.2, "lower_mark_eV": -4.5, "upper_mark_eV": -0.7}, "Pt 5d": {"electrons_per_atom": 9.0, "centre_eV": -3.92, "lower_mark_eV": -5.9, "upper_mark_eV": -1.0}}, "states_at_the_fermi_level_per_eV_per_atom": 1.12, "mean_states_per_eV_per_atom_in_ranges_from_the_fermi_level": {"−1.5 to 0 eV": 1.66, "−0.3 to 0 eV": 1.07, "0 to 0.3 eV": 1.19, "0 to 1.5 eV": 0.65}, "shares_at_the_fermi_level_percent": {"Ni 3d": 80, "Pt 5d": 13, "the rest": 8}, "states_at_the_fermi_level_per_eV_per_atom_of_its_element": {"Ni 3d": 1.28, "Pt 5d": 0.48}}, "structure": {"cell": {"a": 13.182, "b": 3.666, "c": 5.146, "beta": 102.18}, "sites": [["Ni", "2a", 0, 0, 0], ["Ni", "4i", 0.1991, 0, 0.5997], ["Ni", "4i", 0.4003, 0, 0.6956], ["Ni", "4i", 0.4024, 0, 0.1966], ["Pt", "2c", 0, 0, 0.5], ["Pt", "4i", 0.1963, 0, 0.1089]], "relaxed_in": "r²SCAN", "starting_structure": "a calculated one from the Alexandria database"}, "ground_state": {"method": "r²SCAN", "program": "our DFT code", "energy_above_hull_meV_per_atom": 5, "magnetic_order": "ferromagnetic"}, "notes_on_the_results": {"notes": ["Within 1.5 eV of the Fermi level the density of states, per eV and atom and averaged over about 0.1 eV, is highest (2.47) at −1.25 eV. Within 1.5 eV of the Fermi level it is lowest (0.27) at the upper end of that range."]}, "run_times": {"this_property": ["Our DFT code, r²SCAN single point with density of states (10 atoms, 700 k-points, 4,693-point k-mesh for the density of states, spin-polarised): 2.5 min on 16 vCPUs (AMD EPYC)."]}}